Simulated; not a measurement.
{"formula": "CaAu11Ga", "space_group": "C2/m", "property": "plasma frequency and Fermi velocity", "method": {"name": "r²SCAN", "program": "The DFT code and BoltzTraP2 26.3.1", "known_error": "In our tests on 28 metals, its plasma frequencies missed the measured ones by 13% in the median and were mostly too high, most of all in the magnets Fe and FeSn, at 1.7 and 2.6 times the measured."}, "notes": ["BoltzTraP2 interpolated the bands from 14144 irreducible k-points. The sums over the Fermi surface are at 300 K, without spin–orbit coupling. The plasma frequency is Drude's, unscreened. All electrons are taken to have one mean free path λ, which isn't calculated. Correlations that make electrons heavier are left out."], "structure": {"cell": {"a": 5.471, "b": 13.44, "c": 6.996, "beta": 107.62}, "sites": [["Ca", "2a", 0, 0, 0], ["Au", "2c", 0, 0, 0.5], ["Au", "4e", 0.25, 0.25, 0], ["Au", "8j", 0.0739, 0.3953, 0.2187], ["Au", "8j", 0.1404, 0.1758, 0.3496], ["Ga", "2d", 0, 0.5, 0.5]], "relaxed_in": "r²SCAN", "starting_structure": "a calculated one from the Alexandria database"}, "values": {"plasma_frequency_eV": 5.22, "rms_fermi_velocity_1e5_m_per_s": 8.69, "resistivity_times_mean_free_path_1e-16_ohm_m2": 16.4, "lowest_plasma_frequency_eV": 4.59, "highest_plasma_frequency_eV": 5.74, "resistivity_times_mean_free_path_along_best_axis_1e-16_ohm_m2": 13.7, "resistivity_times_mean_free_path_along_worst_axis_1e-16_ohm_m2": 20.7}, "ground_state": {"method": "r²SCAN", "program": "dft", "energy_above_hull_meV_per_atom": 19, "magnetic_order": "none"}, "notes_on_the_results": {"notes": ["The plasma frequency is 5.74 eV along [10−1], 5.25 along b and 4.59 at 13° from [101], with a root mean square of 5.22. On their own k-mesh, these sums have 0.26 states per eV and atom at the Fermi level.", "The resistivity times λ is 13.7 × 10⁻¹⁶ Ω m² at 6° from [10−1], 16.1 along b and 20.7 at 8° from [101], with a harmonic mean of 16.4."]}, "run_times": {"this_property": ["r²SCAN single point with band energies, 34 runs (13 atoms, 240 k-points): from 20 s (bands at 104 k-points) to 56 s (bands at 832 k-points) on 16 vCPUs, summing to 23 min.", "BoltzTraP2, band interpolation and Boltzmann transport, 4 runs (13 atoms, 5 bands): from 7 s (104 irreducible k-points) to 19 s (1,821 irreducible k-points) on 4 vCPUs (Intel Xeon), summing to 43 s.", "BoltzTraP2, band interpolation and Boltzmann transport, 2 runs (13 atoms, 5 bands): 67 s (4,993 irreducible k-points) and 8.4 min (14,144 irreducible k-points) on 32 vCPUs (AMD EPYC).", "Together these used 11 vCPU-hours."]}}